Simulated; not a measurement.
{"formula": "TiNiSn", "space_group": "F-43m", "property": "sound speeds, the Debye temperature, and rough estimates of the thermal conductivity", "method": {"name": "Christoffel's equation for sound, starting from the crystal as relaxed in optB88-vdW", "program": "VASP 6.6.1", "run_in": "optB88-vdW", "by_quantity": ["Debye temperature, longitudinal speed of sound, transverse speed of sound: optB88-vdW, from the elastic constants"], "in_general": "The elastic constants, from strained cells in the ground state's own method, give the speeds and the Debye temperature. Cahill's model gives the conductivity of a glass, and Slack's formula a rough one for the crystal, with no scattering calculated and the anharmonicity guessed from Poisson's ratio. In our test on 51 measured crystals, with r²SCAN's elastic constants, Slack's was typically off by a factor of 2.6, either way. The ground state's own program gives the stresses. Our own scripts fit the elastic constants to them, and apply the published formulas."}, "structure": {"cell": {"a": 5.935}, "sites": [["Ti", "4a", 0, 0, 0], ["Ni", "4c", 0.25, 0.25, 0.25], ["Sn", "4b", 0.5, 0.5, 0.5]], "relaxed_in": "optB88-vdW", "starting_structure": "a calculated one from the Materials Project"}, "values": {"longitudinal_sound_speed_of_a_polycrystal_in_km/s": 5.49, "shear_sound_speed_of_a_polycrystal_in_km/s": 3.06, "Debye_mean_of_the_sound_speeds_in_km/s": 3.41, "highest_sound_speed_in_any_direction_in_km/s": 5.55, "lowest_sound_speed_in_any_direction_in_km/s": 3.01, "acoustic_impedance_of_a_polycrystal_in_MRayl": 39.3, "Debye_temperature_from_the_elastic_constants_in_K": 392, "least_lattice_thermal_conductivity_at_300_K_by_Cahill's_model_in_W/(m_K)": 0.86, "lattice_thermal_conductivity_at_300_K_by_Slack's_formula_in_W/(m_K)": 22.4}, "notes_on_the_results": {"notes": ["Sound, from the elastic constants by VASP's optB88-vdW: in a polycrystal 5.49 km/s lengthwise and 3.06 in shear, from a bulk modulus of 126 GPa, a shear modulus of 67.1 GPa and a density of 7.16 g/cm³. Its acoustic impedance is 39.3 MRayl.", "The three waves' speeds in km/s are 5.55, 3.01 and 3.01 along a. Over all directions they range from 3.01 to 5.55.", "Debye temperature: 392 K, from a mean speed of 3.41 km/s, which is over the single crystal's directions and weights the slowest waves most.", "Cahill's model gives 0.86 W/(m K) at 300 K for the conductivity that its lattice would have as a glass, which is roughly the least that it could have.", "Slack's formula gives 22 W/(m K) at 300 K, for 3 atoms in the primitive cell and a Grüneisen parameter of 1.62, which is only guessed from Poisson's ratio, 0.27. No scattering of phonons was calculated."]}, "run_times": {"this_calculation": ["The learned potential PET-OMat, finite-difference Hessian to precondition DFT's relaxation, 2 runs (3 atoms): 9 to 10 s each on 4 vCPUs (AMD EPYC).", "VASP, optB88-vdW relaxation in a fixed cell for the elastic constants, 2 runs (3 atoms, 18×18×18 k-mesh, 2 steps): 7.3 to 8.6 min each on 16 vCPUs.", "Together these used 4.3 vCPU-hours."]}}